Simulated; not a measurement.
{"formula": "YRuSi3", "space_group": "I4mm", "property": "electric field gradients and quadrupole couplings", "method": {"name": "r²SCAN", "program": "dft", "known_error": "In our tests on 74 crystals, 83 quadrupole couplings of various elements lay typically 10% from the measured ones, and within 25% four times in five, though small ones can be far off."}, "notes": ["The gradients are for atoms at rest. Vzz is the tensor's principal value of largest size. A coupling is the size of eQVzz/h, for the isotope's tabulated quadrupole moment Q (Stone, IAEA, INDC(NDS)-0833, 2021). A site's number counts its element's sites in the structure's order."], "caution": "Some of these results are doubtful; see the notes after them.", "values": {"sites": {"Y": {"Vzz_1e21_V_per_m2": 2.06, "asymmetry": 0.0}, "Ru": {"Vzz_1e21_V_per_m2": -2.63, "asymmetry": 0.0, "Vzz_axis": "along c (towards a neighbouring Si)", "isotope": "101Ru", "quadrupole_coupling_size_MHz": 29.2, "highest_NQR_line_MHz": 8.76}, "Si1": {"Vzz_1e21_V_per_m2": -4.1, "asymmetry": 0.0}, "Si2": {"Vzz_1e21_V_per_m2": 6.55, "asymmetry": 0.29}}}, "structure": {"cell": {"a": 4.139, "c": 9.894}, "sites": [["Y", "2a", 0, 0, 0], ["Ru", "2a", 0, 0, 0.3425], ["Si", "2a", 0, 0, 0.576], ["Si", "4b", 0, 0.5, 0.2344]], "relaxed_in": "r²SCAN", "starting_structure": "a calculated one from the Alexandria database"}, "ground_state": {"method": "r²SCAN", "program": "dft", "energy_above_hull_meV_per_atom": 37, "magnetic_order": "none"}, "notes_on_the_results": {"notes": ["At Ru, a coarser mesh of k-points changes the gradient by 6%.", "By Löwdin's projections, Ru's d orbitals hold 7.67 electrons, and dxy + dx²−y² − (dxz + dyz)/2 − dz² is 0.00, with z along the axis of Vzz. These counts move charge from anions to cations, so they compare only between sites with like neighbours, and to about 0.03 electron. A positive imbalance makes Vzz more positive, but uneven p orbitals, which aren't counted, often outweigh it.", "At Y, Si1 and Si2, a coarser mesh of k-points may change the gradient by up to a quarter, or by 0.04 × 10²¹ V/m² where it is small."]}, "run_times": {"this_property": ["r²SCAN single point with electric field gradients, 2 runs (5 atoms): 15 s (2,025 k-points) and 24 s (4,800 k-points) on 4 vCPUs (AMD EPYC).", "r²SCAN single point (5 atoms, 1,125 k-points): 10 s on 4 vCPUs (AMD EPYC).", "Together these used 3.3 vCPU-minutes."]}}